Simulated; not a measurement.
{"formula": "Sr3Fe2RhO9", "space_group": "P4/mmm", "property": "band gap", "method": {"name": "HSE06, without phonons or spin–orbit coupling", "program": "dft", "known_error": "In our tests HSE06 left no gap in two magnets that are measured to have one of about 1 eV or more."}, "notes": ["Those differ slightly, which adds to the error of any difference between the runs, and can by itself fail a check.", "The calculation keeps the crystal's symmetry, so it could miss a gap that needs orbitals or charges to order, or atoms to pair.", "Spin–orbit coupling, which is left out, can open a gap in a partly filled 4d or 5d shell.", "An atomic sphere holds only a third to three quarters of a 4d or 5d ion's spin.", "The remaining notes are on the crystal's structure and ground state.", "r²SCAN+U can choose the wrong magnetic order, or give one to a crystal that really has none."], "caution": "The crystal's structure or ground state is in some doubt; see the notes after the results.", "structure": {"cell": {"a": 3.871, "c": 11.756}, "sites": [["Sr", "1a", 0, 0, 0], ["Sr", "2g", 0, 0, 0.3231], ["Fe", "2h", 0.5, 0.5, 0.1638], ["Rh", "1d", 0.5, 0.5, 0.5], ["O", "1c", 0.5, 0.5, 0], ["O", "2e", 0, 0.5, 0.5], ["O", "2h", 0.5, 0.5, 0.3311], ["O", "4i", 0, 0.5, 0.165]], "relaxed_in": "r²SCAN+U (U = 2.5 eV on Fe)", "starting_structure": "a calculated one, made by putting other elements into a structure from the Materials Project or the Crystallography Open Database and relaxing it with the learned potential PET-OMat"}, "values": {"band_gap_eV": 0.0, "sizes_of_the_largest_moments_within_atomic_spheres_μB": {"Fe": 3.6, "Rh": 0.78, "O": 0.23}}, "ground_state": {"method": "r²SCAN+U", "program": "dft", "energy_above_hull_meV_per_atom": 26, "band_gap_eV": 0.0, "magnetic_order": "ferromagnetic"}, "notes_on_the_results": {"notes": ["Neither spin has a gap at the Fermi level in HSE06.", "The remaining notes are on the crystal's structure and ground state.", "Another structure of this formula, one from Alexandria in space group P-3m1, lies 13 meV per atom below the crystal.", "The Fe and Rh ions lie on a symmetry axis and, by a rough count from the net moment, may have their d level partly filled, and no run started from a Jahn–Teller distortion that alternates from ion to ion. So r²SCAN+U could have missed a gap that needs such a distortion, or an order of the orbitals or charges.", "The crystal comes out as a metal with its U, which suits insulators: a U favours moments, and an order of charges or orbitals that would open a gap can be missed.", "The ground state leaves out spin–orbit coupling, which is strong on Rh, and can change or remove the moments, and with them the order and any gap."]}, "run_times": {"this_property": ["HSE06 single point with band energies, 2 runs (15 atoms, 147 k-points, bands at 11 k-points, spin-polarised): 4.3 to 7.2 min each on 16 vCPUs (AMD EPYC).", "PBEsol+U single point, 3 runs (15 atoms, 16 k-points, spin-polarised): 5 to 14 s each on 4 vCPUs (Intel Xeon), summing to 27 s.", "PBEsol+U search for the lowest filling of the orbitals (15 atoms, 16 k-points, spin-polarised, light settings): 2.7 min on 4 vCPUs (Intel Xeon Platinum 8488C).", "PBEsol+U single point (15 atoms, 16 k-points, spin-polarised): 6 s on 4 vCPUs (Intel Xeon 6975P-C).", "Together these used 3.3 vCPU-hours."]}}